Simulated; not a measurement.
{"formula": "NaTlHgS2", "space_group": "C2/m", "property": "relaxed structure and formation energy", "method": {"name": "r²SCAN+rVV10", "program": "our DFT code"}, "notes": ["The values with spin–orbit coupling rest on a further run, with no atom moved. All the others leave it out. In our tests on six compounds, our DFT code and VASP differed by 0.01 eV per atom on average in the coupling's effect on the formation energy.", "The hull is built from a list of measured and predicted phases of these elements, in the same method. Most of those were relaxed by a learned potential and then loosely by DFT, which in a few left the potential's cell as it was.", "Without spin–orbit coupling, which lowers free atoms of Tl, Pb, Bi and Po, the cohesive energy is too high.", "A label such as S1 counts that element's sites, in the structure's order.", "Our list of phases has no other structure of this formula, so none was compared.", "Without spin–orbit coupling, a narrow gap in r²SCAN+rVV10 of a compound of Sb, Te, Hg or Tl can be too wide as well as too narrow."], "values": {"formation_energy_eV_per_atom": -0.569, "energy_above_hull_meV_per_atom": 67, "cohesive_energy_eV_per_atom": 2.64, "band_gap_eV": 1.17, "gap_is_direct": false, "least_direct_gap_eV": 1.38, "density_g_per_cm3": 6.19, "volume_Å3_per_atom": 26.41, "magnetic_order": "none", "formation_energy_with_spin_orbit_eV_per_atom": -0.553, "band_gap_with_spin_orbit_eV": 1.14, "least_direct_gap_with_spin_orbit_eV": 1.36, "dimensions_of_bonding": 3, "is_polar": false, "nearest_neighbours_Å": {"Hg–S": 2.46, "Na–S": 2.73, "Tl–S": 2.93}, "neighbours": {"Na": "4 S (2 at 2.73, 1 at 2.74 and 1 at 2.95 Å) and 2 Tl at 3.52 Å [NaS₄, with angles of 91, 101, 109 and 126°]", "Tl": "3 S (2 at 2.93 and 1 at 2.94 Å), 2 Tl at 3.38 Å and 2 Na at 3.52 Å", "Hg": "3 S (1 at 2.46 and 2 at 2.49 Å) [HgS₃ trigonal plane]", "S1": "2 Hg at 2.49 Å (116° apart), 1 Na at 2.74 Å and 1 Tl at 2.94 Å", "S2": "1 Hg at 2.46 Å, 3 Na (2 at 2.73 and 1 at 2.95 Å) and 2 Tl at 2.93 Å"}, "shortest_distances_of_other_pairs_Å": {"Hg–Hg": 3.36, "Na–Hg": 3.82, "Na–Na": 3.97}, "lowest_mixture_of_other_formulas": [{"formula": "Na2HgS2", "space_group": "Pbca", "share_of_atoms": 0.5, "formation_energy_eV_per_atom": -0.918, "structure_is_from": "the Materials Project"}, {"formula": "Tl2Hg3S4", "space_group": "C2/c", "share_of_atoms": 0.3, "formation_energy_eV_per_atom": -0.31, "structure_is_from": "the Materials Project"}, {"formula": "Tl2S", "space_group": "P3", "share_of_atoms": 0.2, "formation_energy_eV_per_atom": -0.418, "structure_is_from": "the Materials Project"}], "energy_above_that_mixture_meV_per_atom": 67}, "structure": {"cell": {"a": 16.044, "b": 4.219, "c": 8.019, "beta": 103.3}, "sites": [["Na", "4i", 0.1535, 0, 0.0487], ["Tl", "4i", 0.2208, 0, 0.6414], ["Hg", "4i", 0.503, 0, 0.7106], ["S", "4i", 0.0822, 0, 0.3286], ["S", "4i", 0.3418, 0, 0.1642]], "relaxed_in": "r²SCAN+rVV10", "before_relaxation": {"source": "a calculated one from the Alexandria database", "space_group": "C2/m", "cell": {"a": 15.883, "b": 4.232, "c": 8.938, "beta": 103.8}, "sites": [["Na", "4i", 0.1562, 0, 0.0258], ["Tl", "4i", 0.213, 0, 0.6329], ["Hg", "4i", 0.4959, 0, 0.746], ["S", "4i", 0.0933, 0, 0.2908], ["S", "4i", 0.3426, 0, 0.1741]]}}, "notes_on_the_results": {"notes": ["DFT reaches this structure both by itself and after a learned potential has taken the relaxation's first steps. No distortion of lower symmetry was looked for, except any that an order of spins or orbitals brings, so the crystal may be unstable against one.", "Through its 4 S, Na shares edges with 2 Na and 1 Tl, and corners with 2 Na (Na–S–Na 101°), 5 Tl and 5 Hg. Through its 3 S, Tl shares an edge with 1 Na, and corners with 5 Na, 2 Tl (Tl–S–Tl 92°) and 4 Hg. Through its 3 S, Hg shares corners with 5 Na, 4 Tl and 2 Hg (Hg–S–Hg 116°).", "The formation energy is relative to bcc Na, hcp Tl, solid Hg and orthorhombic S₈.", "No moments survive from a start with parallel spins.", "The band gap is indirect, from a point near k = (0, 0.15, 0) to a point near k = (0.53, 0, −0.03). The least direct gap lies at a point near k = (0.54, 0, −0.17). Here k is in the reciprocal axes of the conventional cell."], "on_the_method": {"known_error": "On compounds with a large volume per atom in our tests, it missed measured formation enthalpies by 0.06 eV per atom and volumes by 1.7% on average. Its competing phases and elements may have used any of our builds. Put on one zero, their energies agreed within 0.13 meV per atom in nine of ten, but about one magnetic run in fifty ended in another state."}}, "run_times": {"relaxation_and_ground_state": ["The learned potential PET-MAD, first guess at the structure, which DFT may not use (10 atoms): 13 s on 4 vCPUs (Intel Xeon).", "Our DFT code, r²SCAN+rVV10 single point, 3 runs (10 atoms): from 5 s (25 k-points) to 11 s (36 k-points, spin-polarised) on 4 vCPUs (Intel Xeon), summing to 26 s.", "Our DFT code, r²SCAN+rVV10 single point (10 atoms, 160 k-points): 4 s on 16 vCPUs (AMD EPYC).", "Our DFT code, r²SCAN+rVV10 relaxation (10 atoms, 36 k-points, 11 steps): 10 s on 16 vCPUs (Intel Xeon).", "Our DFT code, r²SCAN+rVV10 relaxation, 2 runs (10 atoms, 25 k-points): 7 s (2 steps) and 14 s (9 steps) on 4 vCPUs (Intel Xeon).", "Our DFT code, r²SCAN+rVV10 single point with band energies (10 atoms, 36 k-points, bands at 85 k-points): 7 s on 16 vCPUs (Intel Xeon).", "Our DFT code, r²SCAN+rVV10 single point with band energies, 2 runs (10 atoms, 36 k-points): 10 s (bands at 20 k-points) and 11 s (bands at 26 k-points) on 4 vCPUs (Intel Xeon).", "Our DFT code, r²SCAN+rVV10+SOC single point with band energies (10 atoms, 25 k-points, bands at 14 k-points): 8 s on 16 vCPUs (Intel Xeon).", "Together these used 13 vCPU-minutes."]}}